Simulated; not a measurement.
{"material": "amorphous SiO₂/largely crystalline HfO₂ with an oxide layer of 50% Ga and 50% V", "family": "dipole layers between amorphous silica and largely crystalline hafnia", "design": {"dopant": "V", "codopant": "Ga", "share": 50}, "added_cations_1e14_per_cm2": {"Ga": 3.63, "V": 3.63}, "method": "Learned potentials made this structure. NEP89 quenched the two films, and PET-MAD relaxed them, and then, with every mass set to 25 u, melted the middle of the stack at 5000 K, held it at 3200 K for 4.5 ps, cooled it to 1400 K in 9 ps and then to 100 K, and relaxed it. r²SCAN at 500 eV (PAW, Γ point, dipole correction) then relaxed it for up to 12 steps, towards 0.12 eV/Å. Atoms tagged 0 stayed where the potentials put them, and those tagged 2 moved as one body. The undoped stacks' and crystalline oxides' values were calculated beforehand in the DFT code, with the same PAW files. A threshold shift is the vacuum step of a blank, which is the same stack with a layer of HfO₂, less this stack's.", "check_against_measurements": "This method missed its check: for six elements, differences between mean shifts were 0.32 V off, where 0.25 was allowed and predicting no change gives 0.44. That supports a large change's direction, and not its size. The other quantities are unchecked. No measured shift was compared for Ga. No measured shift was compared for V.", "limits": "There is no silicon channel, gate metal or fixed charge, and the layer was put at the interface by hand. The potentials have no explicit long-range electrostatics. PET-MAD's energies favour large dipoles more than r²SCAN's do, so it probably exaggerates differences between layers. The slab's free faces can set its gap. The melt's height is fixed by an assumed volume for each oxide, which the added thickness mostly repeats.", "note": "This is one small glass. Its step scatters from glass to glass by 0.6 to 1.2 V, depending on the layer, so only the mean of many is a prediction. A state's shares are as the DFT code divides it among the atoms, and another division would give other shares.", "zero_of_the_shifts": "The blank only adds HfO₂ to HfO₂, which should shift nothing, yet its vacuum step lies 0.26 ± 0.05 V from that of the stack with no layer, for an unknown cause. So the zero of these shifts is unsure by about that much, and those from the blank were mostly more negative than the measured ones. This layer's mean shift is negative from the blank and positive from the stack with no layer, so the calculation doesn't show which way it moves a threshold.", "threshold_shift_of_all_cells_V": {"mean": -0.063, "standard_error": 0.073, "cells": 124, "mean_from_the_stack_with_no_layer": 0.216}, "r2SCAN": {"vacuum_step_hafnia_less_silica_eV": -0.945, "slab_gap_eV": 2.07, "highest_filled_state_shares": {"O": 0.95, "Si": 0.0, "Hf": 0.04, "V": 0.0, "Ga": 0.01}, "lowest_empty_state_shares": {"O": 0.29, "Si": 0.01, "Hf": 0.02, "V": 0.67, "Ga": 0.01}, "threshold_shift_V": -0.062, "largest_force_left_eV_per_angstrom": 0.046, "dopants": {"Ga": {"effective_coordination_number": 4.17, "oxygen_bond_angstrom": 1.874, "share_of_its_oxygens_on_Si": 0.06, "share_of_its_oxygens_on_Hf": 0.88}, "V": {"effective_coordination_number": 3.92, "oxygen_bond_angstrom": 1.711, "share_of_its_oxygens_on_Si": 0.07, "share_of_its_oxygens_on_Hf": 0.8}}, "Si_O_Si_bridges": 45, "oxygens_on_one_Si": 6, "O_O_bonds": 0}, "structure_from_the_learned_potentials": {"cell_angstrom": [10.5, 10.5, 29.0], "elements": "O Si O Si O O O O O O Si O Si O O O O Si O Si O O O Si O O Si O O O O Si Si Si O O Si O Si O O O O O O O Si Si Si O Si O Si Si O Si O O O O Si O Si Si O O O O O O Si O O Hf O O Hf Hf Hf Hf O Hf O O Hf O Hf Hf Hf Hf O Hf O O O Hf O O Hf Hf O O O O O O O O O O O Hf Hf O O O O O Hf O Hf Hf O Hf Hf O O O Hf O O O O O O O Hf O O O O O O O O O V O O O Ga O V O O O O O O V O O O V O Ga Ga Ga", "tags": "011100111010010010100100011001100000111000110001110100000111101111111011211212222112122221111221122112222122121211212221211211122221121111121211111111111111111111111111", "positions_angstrom": [[3.092, 1.121, 7.478], [0.364, 8.674, 11.57], [5.413, 5.938, 9.554], [5.854, 9.123, 10.746], [2.183, 6.984, 5.687], [3.866, 6.94, 7.727], [1.801, 2.238, 9.449], [10.342, 7.982, 10.186], [2.842, 0.801, 11.437], [9.058, 6.115, 8.396], [2.823, 9.865, 10.656], [5.565, 9.463, 7.32], [1.804, 0.98, 8.443], [10.277, 5.559, 10.439], [3.583, 2.873, 5.664], [0.832, 9.074, 6.325], [9.386, 1.328, 9.742], [8.568, 6.41, 6.886], [1.971, 10.109, 9.295], [7.041, 9.083, 7.881], [3.903, 4.361, 7.961], [10.436, 8.119, 13.084], [1.005, 6.893, 7.998], [4.42, 4.039, 6.447], [9.868, 6.897, 5.996], [5.852, 7.716, 11.544], [6.87, 1.378, 11.653], [9.535, 0.22, 5.317], [8.294, 2.97, 7.946], [0.528, 2.112, 11.694], [4.315, 9.389, 10.305], [8.001, 0.454, 5.85], [0.483, 0.132, 6.052], [3.167, 1.306, 5.873], [6.786, 10.088, 5.112], [8.024, 4.979, 6.263], [3.076, 5.033, 11.608], [7.448, 5.733, 11.258], [8.928, 5.013, 11.23], [7.524, 7.674, 7.128], [7.779, 2.079, 5.671], [0.487, 0.898, 7.499], [6.89, 8.989, 9.484], [9.455, 4.9, 12.75], [7.997, 10.326, 7.379], [5.934, 3.531, 6.653], [3.774, 6.914, 6.083], [8.255, 2.462, 9.469], [2.03, 2.164, 11.055], [1.995, 8.76, 11.522], [7.532, 3.424, 6.595], [4.662, 5.373, 11.95], [3.947, 5.738, 8.834], [5.308, 9.598, 5.723], [4.627, 8.132, 5.371], [0.841, 7.464, 6.474], [4.285, 0.281, 5.305], [6.853, 1.859, 10.073], [6.325, 10.347, 11.694], [10.222, 10.132, 11.525], [9.777, 1.14, 11.31], [4.343, 5.45, 5.619], [10.375, 6.648, 9.228], [5.877, 6.145, 11.11], [8.634, 3.636, 10.484], [1.968, 5.422, 12.745], [2.92, 3.407, 11.529], [2.87, 5.668, 10.081], [8.43, 1.404, 12.186], [1.712, 0.873, 5.24], [10.308, 8.977, 14.508], [3.896, 1.243, 17.913], [3.799, 3.101, 21.881], [6.777, 8.394, 18.351], [3.295, 4.158, 17.688], [8.999, 8.348, 23.836], [1.314, 4.978, 18.523], [10.296, 3.096, 23.464], [2.385, 8.349, 22.363], [5.048, 3.097, 23.466], [6.52, 10.097, 22.074], [9.658, 2.968, 19.688], [3.993, 9.672, 15.932], [9.048, 6.596, 21.878], [5.79, 3.304, 14.304], [8.999, 1.35, 23.836], [10.296, 6.596, 23.464], [10.297, 10.096, 23.465], [7.633, 1.347, 22.36], [0.465, 4.828, 13.984], [10.399, 4.885, 20.07], [6.47, 4.982, 18.842], [0.638, 2.886, 14.211], [9.048, 10.096, 21.878], [3.75, 8.35, 23.839], [3.951, 8.092, 17.285], [7.198, 10.488, 17.666], [3.75, 4.853, 23.84], [2.384, 4.85, 22.364], [9.277, 6.566, 19.777], [2.446, 6.83, 17.868], [0.94, 4.847, 23.886], [3.75, 1.35, 23.838], [9.0, 4.848, 23.837], [1.271, 6.599, 22.075], [8.801, 9.367, 14.989], [9.05, 3.097, 21.878], [6.193, 8.346, 23.884], [2.526, 5.0, 20.151], [6.521, 3.096, 22.075], [2.121, 1.366, 15.912], [5.047, 10.096, 23.465], [9.469, 10.102, 19.852], [6.309, 5.223, 14.176], [6.192, 1.346, 23.887], [4.93, 1.694, 15.397], [1.27, 3.097, 22.077], [1.271, 10.099, 22.076], [7.634, 4.847, 22.36], [8.016, 1.338, 20.041], [2.383, 1.348, 22.364], [4.081, 2.904, 19.676], [0.525, 10.475, 14.179], [7.633, 8.347, 22.361], [3.536, 10.206, 19.717], [4.175, 6.423, 15.929], [6.176, 7.932, 16.443], [3.799, 10.098, 21.88], [5.047, 6.596, 23.464], [6.52, 6.596, 22.073], [3.799, 6.6, 21.88], [7.857, 4.853, 20.25], [9.41, 4.769, 15.564], [0.942, 8.347, 23.888], [6.718, 4.993, 16.716], [10.417, 6.402, 18.042], [0.785, 8.227, 17.768], [3.003, 8.26, 20.3], [0.62, 3.2, 18.317], [0.942, 1.346, 23.888], [1.578, 5.151, 15.792], [6.192, 4.846, 23.886], [7.832, 8.561, 20.134], [5.893, 3.011, 18.536], [0.024, 1.194, 19.972], [2.654, 1.464, 20.248], [0.619, 1.428, 15.107], [6.026, 2.369, 12.607], [5.012, 9.289, 18.63], [8.487, 3.426, 17.94], [6.053, 6.356, 15.535], [7.478, 2.788, 15.33], [3.8, 0.828, 16.286], [7.78, 6.636, 18.417], [3.894, 3.974, 14.932], [0.008, 8.311, 19.806], [5.144, 1.119, 20.067], [2.414, 9.413, 18.028], [0.609, 8.276, 15.724], [8.157, 3.981, 16.349], [9.773, 1.379, 16.125], [9.648, 9.575, 17.823], [5.174, 6.829, 18.678], [3.223, 4.919, 16.133], [4.958, 4.763, 20.096], [8.661, 10.4, 16.494], [6.562, 1.315, 18.9], [3.808, 6.458, 20.006]]}, "structure_after_r2SCAN": {"cell_angstrom": [10.5, 10.5, 29.0], "elements": "O Si O Si O O O O O O Si O Si O O O O Si O Si O O O Si O O Si O O O O Si Si Si O O Si O Si O O O O O O O Si Si Si O Si O Si Si O Si O O O O Si O Si Si O O O O O O Si O O Hf O O Hf Hf Hf Hf O Hf O O Hf O Hf Hf Hf Hf O Hf O O O Hf O O Hf Hf O O O O O O O O O O O Hf Hf O O O O O Hf O Hf Hf O Hf Hf O O O Hf O O O O O O O Hf O O O O O O O O O V O O O Ga O V O O O O O O V O O O V O Ga Ga Ga", "tags": "011100111010010010100100011001100000111000110001110100000111101111111011211212222112122221111221122112222122121211212221211211122221121111121211111111111111111111111111", "positions_angstrom": [[3.092, 1.121, 7.478], [0.519, 8.592, 11.488], [5.454, 5.919, 9.494], [5.912, 9.059, 10.728], [2.183, 6.984, 5.687], [3.866, 6.94, 7.727], [1.83, 2.232, 9.447], [10.392, 7.842, 10.203], [2.939, 0.769, 11.38], [9.058, 6.115, 8.396], [2.921, 9.842, 10.582], [5.565, 9.463, 7.32], [1.804, 0.98, 8.443], [10.364, 5.373, 10.304], [3.583, 2.873, 5.664], [0.832, 9.074, 6.325], [9.523, 1.304, 9.687], [8.568, 6.41, 6.886], [2.019, 10.096, 9.256], [7.041, 9.083, 7.881], [3.903, 4.361, 7.961], [10.677, 8.041, 13.002], [1.005, 6.893, 7.998], [4.42, 4.039, 6.447], [9.868, 6.897, 5.996], [5.915, 7.644, 11.502], [6.981, 1.25, 11.571], [9.535, 0.22, 5.317], [8.294, 2.97, 7.946], [0.609, 2.029, 11.692], [4.406, 9.361, 10.22], [8.001, 0.454, 5.85], [0.483, 0.132, 6.052], [3.167, 1.306, 5.873], [6.786, 10.088, 5.112], [8.024, 4.979, 6.263], [3.214, 4.997, 11.584], [7.58, 5.714, 11.14], [9.027, 4.918, 11.174], [7.524, 7.674, 7.128], [7.779, 2.079, 5.671], [0.487, 0.898, 7.499], [6.955, 8.957, 9.477], [9.64, 4.839, 12.664], [7.997, 10.326, 7.379], [5.934, 3.531, 6.653], [3.774, 6.914, 6.083], [8.333, 2.38, 9.435], [2.102, 2.132, 11.043], [2.142, 8.684, 11.407], [7.532, 3.424, 6.595], [4.817, 5.264, 11.879], [3.947, 5.738, 8.834], [5.308, 9.598, 5.723], [4.627, 8.132, 5.371], [0.841, 7.464, 6.474], [4.285, 0.281, 5.305], [6.967, 1.661, 9.977], [6.36, 10.26, 11.711], [10.382, 10.049, 11.418], [9.889, 1.047, 11.251], [4.343, 5.45, 5.619], [10.406, 6.56, 9.2], [5.993, 6.084, 11.033], [8.621, 3.515, 10.53], [2.17, 5.495, 12.71], [2.974, 3.384, 11.516], [2.921, 5.665, 10.093], [8.529, 1.219, 12.117], [1.712, 0.873, 5.24], [10.689, 8.958, 14.372], [4.369, 1.175, 17.696], [4.36, 3.04, 21.631], [7.293, 8.323, 18.109], [3.791, 4.161, 17.391], [9.56, 8.286, 23.586], [1.812, 4.926, 18.256], [10.857, 3.035, 23.214], [2.946, 8.288, 22.113], [5.609, 3.036, 23.216], [7.081, 10.036, 21.824], [10.156, 2.938, 19.438], [4.486, 9.659, 15.69], [9.61, 6.535, 21.628], [6.158, 3.312, 14.116], [9.56, 1.288, 23.586], [10.857, 6.535, 23.214], [10.858, 10.034, 23.215], [8.194, 1.286, 22.11], [0.68, 4.845, 13.892], [10.941, 4.838, 19.825], [6.984, 4.912, 18.61], [0.979, 2.91, 14.084], [9.609, 10.034, 21.629], [4.311, 8.288, 23.589], [4.46, 8.057, 17.025], [7.66, 10.444, 17.463], [4.311, 4.792, 23.59], [2.945, 4.789, 22.114], [9.792, 6.51, 19.524], [2.95, 6.783, 17.572], [1.502, 4.786, 23.636], [4.311, 1.289, 23.588], [9.561, 4.787, 23.587], [1.832, 6.538, 21.825], [9.19, 9.33, 14.853], [9.611, 3.036, 21.628], [6.754, 8.285, 23.634], [3.074, 4.919, 19.878], [7.082, 3.035, 21.825], [2.557, 1.332, 15.672], [5.608, 10.035, 23.215], [9.997, 10.057, 19.615], [6.737, 5.206, 13.913], [6.753, 1.285, 23.637], [5.362, 1.711, 15.222], [1.832, 3.036, 21.827], [1.832, 10.038, 21.826], [8.195, 4.786, 22.11], [8.535, 1.301, 19.799], [2.944, 1.287, 22.114], [4.607, 2.847, 19.47], [0.884, 10.461, 14.001], [8.194, 8.286, 22.111], [4.068, 10.144, 19.467], [4.62, 6.443, 15.617], [6.663, 7.893, 16.206], [4.36, 10.037, 21.63], [5.608, 6.535, 23.214], [7.081, 6.535, 21.824], [4.361, 6.538, 21.63], [8.407, 4.78, 19.999], [9.746, 4.888, 15.438], [1.503, 8.286, 23.638], [7.064, 4.937, 16.461], [10.926, 6.37, 17.811], [1.292, 8.189, 17.563], [3.546, 8.184, 20.036], [1.053, 3.181, 18.006], [1.503, 1.285, 23.638], [1.96, 5.105, 15.633], [6.753, 4.784, 23.636], [8.364, 8.484, 19.884], [6.374, 2.951, 18.291], [0.538, 1.161, 19.679], [3.183, 1.412, 20.006], [1.028, 1.419, 14.928], [6.198, 2.351, 12.439], [5.528, 9.225, 18.386], [8.893, 3.434, 17.712], [6.491, 6.358, 15.252], [7.919, 2.779, 15.068], [4.241, 0.795, 16.069], [8.289, 6.554, 18.157], [4.272, 3.993, 14.66], [0.544, 8.272, 19.575], [5.668, 1.063, 19.839], [2.93, 9.368, 17.789], [1.064, 8.272, 15.532], [8.52, 3.97, 16.128], [10.223, 1.356, 15.992], [10.106, 9.497, 17.603], [5.693, 6.762, 18.43], [3.634, 4.953, 15.875], [5.507, 4.706, 19.884], [9.108, 10.38, 16.322], [7.069, 1.271, 18.674], [4.346, 6.391, 19.759]]}, "run_times": ["melt and quench of 2 cells with the learned potential PET-MAD, 64 runs (168 atoms): 2,579 to 6,578 s each on 4 vCPUs (AMD EPYC, Intel Xeon).", "r²SCAN relaxation, 128 runs (168 atoms): 126 to 1,663 s each on 16 vCPUs (AMD EPYC, Intel Xeon).", "HSE06 single point, 4 runs (168 atoms): 616 to 1,709 s each on 16 vCPUs (AMD EPYC, Intel Xeon)."]}